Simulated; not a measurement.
{"material": "amorphous SiO₂/largely crystalline HfO₂ with an oxide layer of 75% Ra and 25% Dy", "family": "dipole layers between amorphous silica and largely crystalline hafnia", "design": {"dopant": "Ra", "codopant": "Dy", "share": 25}, "added_cations_1e14_per_cm2": {"Dy": 1.81, "Ra": 5.44}, "method": "Learned potentials made this structure. NEP89 quenched the two films, and PET-MAD relaxed them, and then, with every mass set to 25 u, melted the middle of the stack at 5000 K, held it at 3200 K for 4.5 ps, cooled it to 1400 K in 9 ps and then to 100 K, and relaxed it. r²SCAN in our DFT code at 500 eV (PAW, Γ point, dipole correction) then relaxed it for up to 12 steps, towards 0.12 eV/Å. Atoms tagged 0 stayed where the potentials put them, and those tagged 2 moved as one body. The undoped stacks' and crystalline oxides' values were calculated beforehand in our DFT code, with the same PAW files. A threshold shift is the vacuum step of a blank, which is the same stack with a layer of HfO₂, less this stack's. The learned potential is poor for open 4f shells, so it melted Y in place of Dy, and only the DFT relaxation tells the two apart. There Dy is trivalent, with its 4f electrons held in the core, so their levels are left out of the gap.", "check_against_measurements": "This method missed its check: for six elements, differences between mean shifts were 0.32 V off, where 0.25 was allowed and predicting no change gives 0.44. That supports a large change's direction, and not its size. The other quantities are unchecked. Measured with Dy alone, in other stacks: about −0.25 V from a 1 nm cap, of which an unknown share reached the interface (Van Elshocht et al., Journal of Vacuum Science and Technology B 27, 209, 2009). No measured shift was compared for Ra.", "limits": "There is no silicon channel, gate metal or fixed charge, and the layer was put at the interface by hand. The potentials have no explicit long-range electrostatics. PET-MAD's energies favour large dipoles more than r²SCAN's do, so it probably exaggerates differences between layers. The slab's free faces can set its gap. The melt's height is fixed by an assumed volume for each oxide, which the added thickness mostly repeats.", "note": "This is one small glass. Its step scatters from glass to glass by 0.6 to 1.2 V, depending on the layer, so only the mean of many is a prediction. A state's shares are as our DFT code divides it among the atoms, and another division would give other shares.", "caution": "Some of these results are doubtful; see the notes after them.", "zero_of_the_shifts": "The blank only adds HfO₂ to HfO₂, which should shift nothing, yet its vacuum step lies 0.26 ± 0.05 V from that of the stack with no layer, for an unknown cause. So the zero of these shifts is unsure by about that much, and those from the blank were mostly more negative than the measured ones.", "threshold_shift_of_all_cells_V": {"mean": -1.025, "standard_error": 0.08, "cells": 124, "mean_from_the_stack_with_no_layer": -0.768}, "r2SCAN": {"vacuum_step_hafnia_less_silica_eV": 0.552, "slab_gap_eV": 3.192, "highest_filled_state_shares": {"Si": 0.0, "O": 0.95, "Hf": 0.05, "Dy": 0.0, "Ra": 0.0}, "lowest_empty_state_shares": {"Si": 0.16, "O": 0.7, "Hf": 0.03, "Dy": 0.05, "Ra": 0.07}, "threshold_shift_V": -1.944, "largest_force_left_eV_per_angstrom": 0.641, "dopants": {"Dy": {"effective_coordination_number": 5.36, "oxygen_bond_angstrom": 2.241, "share_of_its_oxygens_on_Si": 0.56, "share_of_its_oxygens_on_Hf": 0.56}, "Ra": {"effective_coordination_number": 7.03, "oxygen_bond_angstrom": 2.824, "share_of_its_oxygens_on_Si": 0.18, "share_of_its_oxygens_on_Hf": 0.9}}, "Si_O_Si_bridges": 44, "oxygens_on_one_Si": 8, "O_O_bonds": 0}, "structure_from_the_learned_potentials": {"cell_angstrom": [10.5, 10.5, 30.0], "elements": "Si O O O O O O O O O Si Si O Si O O O O O Si O O Si Si Si O O Si O O O O O Si Si Si Si O O O Si O Si O O Si O Si O O O O O O O Si Si O O Si O Si Si O O Si O O O O O Si Hf Hf O Hf Hf O O O Hf O Hf O O O O O O O O O O O Hf Hf O O O O O O O O O O O Hf O O O Hf O Hf Hf O Hf O O Hf O Hf Hf O O Hf O O Hf O O Hf Hf O Hf O O O Hf O Hf O O Hf O O O Dy O O Ra O Ra Ra Ra O O Ra O Dy Ra", "tags": "01001000000011111010000110011010001111010101011010101011001001100001111011121212221222222221112211222112122112121211121212221112211121211112122111111111111111111", "positions_angstrom": [[1.001, 0.464, 6.323], [0.728, 9.27, 10.045], [0.733, 9.462, 5.697], [10.414, 1.648, 5.982], [3.911, 5.599, 15.856], [9.079, 9.995, 8.661], [3.467, 5.588, 7.536], [7.79, 6.24, 5.335], [2.524, 7.428, 5.71], [0.857, 7.606, 7.648], [3.625, 1.691, 6.787], [9.263, 5.832, 5.918], [6.81, 1.594, 12.611], [3.309, 7.088, 16.255], [4.108, 0.039, 13.038], [7.619, 3.963, 12.201], [7.16, 6.512, 11.749], [1.061, 4.887, 7.885], [0.824, 0.058, 12.312], [0.24, 6.236, 8.278], [2.949, 3.075, 7.274], [9.174, 3.035, 8.015], [0.988, 7.881, 6.046], [8.107, 5.258, 11.338], [2.411, 4.011, 11.379], [4.939, 6.402, 5.387], [7.831, 2.153, 5.957], [0.346, 1.509, 11.649], [0.234, 6.434, 9.873], [4.55, 7.909, 7.467], [5.002, 2.18, 9.974], [6.599, 3.22, 8.015], [0.977, 0.293, 7.929], [2.572, 4.368, 8.148], [7.963, 2.377, 11.845], [0.05, 10.438, 9.155], [0.388, 6.309, 11.462], [7.436, 8.952, 10.524], [10.41, 6.859, 5.326], [5.366, 8.351, 12.136], [3.802, 6.824, 6.502], [7.928, 2.312, 10.232], [9.294, 2.764, 6.391], [8.035, 4.832, 9.78], [5.089, 1.95, 6.119], [6.421, 7.779, 11.041], [2.685, 4.118, 9.777], [7.906, 3.385, 8.992], [1.474, 2.673, 11.76], [3.947, 0.714, 8.02], [0.1, 10.001, 21.042], [9.305, 6.053, 7.542], [0.007, 1.25, 10.108], [6.349, 5.993, 7.497], [1.632, 5.36, 11.888], [4.188, 9.436, 11.856], [7.565, 9.588, 8.991], [6.233, 4.165, 5.56], [0.44, 7.79, 12.162], [6.339, 5.727, 5.89], [6.504, 0.295, 8.765], [5.012, 0.77, 9.231], [1.184, 9.118, 11.573], [2.498, 0.951, 5.875], [7.126, 8.416, 7.972], [6.422, 2.822, 6.428], [9.533, 4.225, 5.666], [9.549, 5.573, 11.964], [5.608, 7.196, 9.784], [3.727, 3.79, 12.292], [4.546, 10.276, 10.505], [5.906, 7.376, 8.202], [5.109, 5.294, 17.759], [5.222, 10.461, 20.097], [6.008, 1.855, 19.623], [8.796, 7.042, 24.246], [1.796, 10.497, 20.27], [1.792, 8.296, 22.661], [3.978, 8.444, 15.683], [1.795, 0.322, 22.856], [3.545, 9.709, 23.145], [5.294, 8.297, 22.663], [8.299, 6.066, 16.831], [0.048, 5.892, 24.669], [3.544, 3.086, 24.616], [8.795, 5.57, 22.86], [0.045, 8.332, 24.618], [5.293, 3.046, 22.66], [7.041, 3.084, 24.616], [7.044, 8.335, 24.621], [3.546, 0.646, 24.67], [5.12, 2.178, 15.484], [1.678, 4.35, 18.716], [6.343, 6.79, 16.795], [3.545, 4.457, 23.145], [0.045, 9.707, 23.148], [1.737, 7.106, 16.096], [8.397, 5.928, 18.771], [0.045, 3.084, 24.614], [7.044, 0.645, 24.674], [1.795, 3.047, 22.66], [1.62, 9.555, 18.486], [9.359, 3.437, 18.462], [3.546, 5.895, 24.672], [7.514, 1.432, 17.124], [8.794, 8.297, 22.663], [5.297, 0.321, 22.856], [1.95, 3.173, 20.332], [4.791, 0.193, 17.817], [5.294, 5.571, 22.857], [3.897, 7.151, 17.797], [7.044, 9.707, 23.15], [0.958, 1.582, 19.194], [1.796, 7.042, 24.243], [5.308, 3.6, 20.473], [0.284, 9.659, 16.284], [5.611, 2.048, 17.466], [8.794, 0.32, 22.861], [6.22, 9.739, 15.757], [5.295, 1.792, 24.243], [0.228, 4.257, 20.92], [8.795, 1.793, 24.245], [5.294, 7.042, 24.246], [7.043, 5.896, 24.67], [3.55, 9.574, 20.93], [8.636, 2.992, 16.76], [8.446, 4.551, 15.434], [0.045, 0.645, 24.67], [1.796, 1.794, 24.243], [0.461, 7.104, 19.205], [10.338, 5.72, 17.05], [0.361, 7.876, 17.337], [7.043, 4.458, 23.145], [2.514, 1.256, 16.173], [0.046, 4.458, 23.144], [3.464, 4.34, 21.033], [7.03, 4.233, 21.068], [5.73, 8.727, 19.165], [10.305, 5.164, 19.111], [1.798, 5.572, 22.853], [1.037, 0.689, 17.241], [3.541, 8.336, 24.615], [8.794, 3.046, 22.661], [5.493, 8.643, 17.212], [8.951, 7.915, 16.606], [3.26, 1.588, 20.421], [10.223, 1.92, 16.19], [4.755, 1.898, 11.998], [6.919, 10.061, 21.027], [9.453, 1.946, 12.393], [7.34, 7.226, 20.636], [5.317, 5.572, 19.637], [8.582, 10.163, 14.959], [2.884, 6.998, 20.416], [5.933, 4.536, 14.349], [6.644, 4.062, 17.169], [2.749, 8.744, 11.699], [8.709, 1.622, 20.441], [4.38, 3.479, 18.309], [4.201, 0.198, 15.274], [1.677, 4.009, 15.935]]}, "structure_after_r2SCAN": {"cell_angstrom": [10.5, 10.5, 30.0], "elements": "Si O O O O O O O O O Si Si O Si O O O O O Si O O Si Si Si O O Si O O O O O Si Si Si Si O O O Si O Si O O Si O Si O O O O O O O Si Si O O Si O Si Si O O Si O O O O O Si Hf Hf O Hf Hf O O O Hf O Hf O O O O O O O O O O O Hf Hf O O O O O O O O O O O Hf O O O Hf O Hf Hf O Hf O O Hf O Hf Hf O O Hf O O Hf O O Hf Hf O Hf O O O Hf O Hf O O Hf O O O Dy O O Ra O Ra Ra Ra O O Ra O Dy Ra", "tags": "01001000000011111010000110011010001111010101011010101011001001100001111011121212221222222221112211222112122112121211121212221112211121211112122111111111111111111", "positions_angstrom": [[1.001, 0.464, 6.323], [0.68, 9.23, 10.041], [0.733, 9.462, 5.697], [10.414, 1.648, 5.982], [2.836, 5.901, 15.187], [9.079, 9.995, 8.661], [3.467, 5.588, 7.536], [7.79, 6.24, 5.335], [2.524, 7.428, 5.71], [0.857, 7.606, 7.648], [3.625, 1.691, 6.787], [9.263, 5.832, 5.918], [7.029, 1.307, 12.498], [2.174, 7.297, 15.711], [3.99, 0.131, 12.617], [7.5, 3.848, 12.21], [7.096, 6.459, 11.773], [1.061, 4.887, 7.885], [0.935, 0.04, 12.289], [0.24, 6.236, 8.278], [2.949, 3.075, 7.274], [9.174, 3.035, 8.015], [0.988, 7.881, 6.046], [8.02, 5.162, 11.398], [2.454, 4.011, 11.334], [4.939, 6.402, 5.387], [7.831, 2.153, 5.957], [0.459, 1.51, 11.66], [0.146, 6.424, 9.857], [4.55, 7.909, 7.467], [4.904, 1.834, 10.335], [6.599, 3.22, 8.015], [0.977, 0.293, 7.929], [2.572, 4.368, 8.148], [8.049, 2.315, 11.824], [0.054, 10.435, 9.173], [0.314, 6.27, 11.451], [7.455, 8.893, 10.502], [10.41, 6.859, 5.326], [5.33, 8.315, 12.083], [3.802, 6.824, 6.502], [7.996, 2.298, 10.198], [9.294, 2.764, 6.391], [7.984, 4.819, 9.801], [5.089, 1.95, 6.119], [6.42, 7.746, 11.014], [2.695, 4.098, 9.728], [7.906, 3.385, 8.992], [1.615, 2.638, 11.768], [3.947, 0.714, 8.02], [-1.04, 10.336, 20.664], [9.305, 6.053, 7.542], [0.088, 1.244, 10.116], [6.349, 5.993, 7.497], [1.573, 5.323, 11.794], [4.136, 9.387, 11.631], [7.565, 9.588, 8.991], [6.233, 4.165, 5.56], [0.392, 7.748, 12.138], [6.339, 5.727, 5.89], [6.504, 0.295, 8.765], [4.964, 0.626, 9.306], [1.176, 9.06, 11.565], [2.498, 0.951, 5.875], [7.126, 8.416, 7.972], [6.422, 2.822, 6.428], [9.533, 4.225, 5.666], [9.482, 5.517, 11.961], [5.641, 7.097, 9.764], [3.846, 4.027, 12.119], [4.505, 9.753, 10.107], [5.906, 7.376, 8.202], [3.946, 5.403, 17.146], [4.043, 10.746, 19.658], [4.759, 2.15, 19.003], [7.619, 7.258, 23.88], [0.654, 10.734, 19.866], [0.615, 8.513, 22.295], [2.834, 8.655, 15.146], [0.618, 0.538, 22.49], [2.368, 9.925, 22.779], [4.117, 8.513, 22.297], [7.264, 6.4, 16.636], [-1.129, 6.109, 24.303], [2.367, 3.302, 24.25], [7.618, 5.786, 22.493], [-1.132, 8.548, 24.252], [4.116, 3.262, 22.294], [5.864, 3.301, 24.249], [5.867, 8.551, 24.255], [2.369, 0.862, 24.304], [4.351, 2.176, 14.692], [0.603, 4.654, 18.476], [5.273, 6.995, 16.364], [2.368, 4.674, 22.779], [-1.132, 9.923, 22.781], [0.596, 7.329, 15.653], [7.314, 6.245, 18.56], [-1.132, 3.3, 24.248], [5.867, 0.861, 24.308], [0.618, 3.263, 22.294], [0.551, 9.776, 18.103], [8.239, 3.802, 18.029], [2.368, 6.111, 24.306], [6.446, 1.686, 16.65], [7.617, 8.513, 22.297], [4.12, 0.537, 22.489], [0.779, 3.406, 20.002], [3.63, 0.429, 17.101], [4.117, 5.788, 22.49], [2.748, 7.303, 17.264], [5.867, 9.924, 22.783], [-0.084, 1.83, 18.778], [0.619, 7.258, 23.877], [4.144, 3.747, 20.137], [-0.688, 9.879, 15.886], [4.507, 2.276, 16.809], [7.617, 0.537, 22.494], [5.146, 9.771, 15.291], [4.118, 2.009, 23.877], [-0.969, 4.426, 20.58], [7.618, 2.009, 23.879], [4.117, 7.258, 23.879], [5.866, 6.112, 24.303], [2.413, 9.848, 20.558], [7.544, 3.296, 16.349], [7.409, 4.962, 15.133], [-1.132, 0.861, 24.304], [0.619, 2.01, 23.877], [-0.529, 7.369, 18.922], [9.279, 6.059, 16.805], [-0.64, 8.149, 17.032], [5.866, 4.674, 22.779], [1.433, 1.447, 15.537], [-1.131, 4.674, 22.778], [2.321, 4.539, 20.689], [5.832, 4.432, 20.706], [4.486, 9.016, 18.718], [9.22, 5.481, 18.833], [0.62, 5.788, 22.487], [0.047, 0.932, 16.764], [2.364, 8.552, 24.249], [7.617, 3.263, 22.295], [4.314, 8.832, 16.757], [7.904, 8.248, 16.463], [2.229, 1.871, 19.989], [9.17, 2.174, 15.899], [4.918, 2.106, 12.488], [5.676, 10.37, 20.627], [9.583, 2.046, 12.341], [5.968, 7.384, 20.357], [4.071, 5.508, 19.058], [7.521, 10.394, 14.781], [1.892, 7.199, 20.007], [5.114, 5.763, 13.789], [5.54, 4.228, 16.75], [2.723, 8.603, 11.65], [7.578, 1.884, 20.005], [3.019, 3.668, 17.075], [3.136, 0.333, 14.754], [0.612, 4.285, 15.744]]}, "notes_on_the_results": {"known_limit": "Where our DFT code holds a lanthanide's 4f shell in the core, it uses pslibrary's PAW files with an added f projector. That projector was set by agreement with VASP, so a repeat in VASP isn't wholly independent. "}, "run_times": ["melt and quench of 2 cells with the learned potential PET-MAD, 64 runs (161 atoms): 2,037 to 5,938 s each on 4 vCPUs (AMD EPYC, Intel Xeon).", "r²SCAN relaxation in our DFT code, 127 runs (161 atoms): 320 to 2,757 s each on 16 vCPUs (AMD EPYC, Intel Xeon).", "HSE06 single point in our DFT code, 4 runs (161 atoms): 553 to 1,303 s each on 16 vCPUs (AMD EPYC, Intel Xeon)."]}